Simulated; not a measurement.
{"material": "amorphous Sc₁O₁.₀₉N₀.₂₇ on Si", "family": "amorphous insulators on silicon, germanium and other cubic channels", "design": {"channel": "Si", "host": "Sc", "guest": null, "share": 0.4, "nitrogen": 0.2}, "what": "one periodic stack of amorphous Sc₁O₁.₀₉N₀.₂₇ and Si(001), with two interfaces", "formula": "Sc51N17O67Si88", "method": "A stack is periodic, with two abrupt interfaces on Si(001), and has no native oxide, interlayer, hydrogen or fixed charge. The insulator has just enough extra anions to take the electrons of the faces' cut bonds. The insulator was melted and quenched between the faces by the learned potential PET-MAD, with every mass set to 25 u, under restraints that keep the channel whole, its back bonds free of anions, the anions apart and the film unpolarised. Then r²SCAN relaxed it for up to about eight steps at one k-point, with the channel's inner planes held, and lined up the two sides by the potentials at their atoms. The insulator's edges are medians over 6 cells of the glass alone, which PET-MAD quenched and r²SCAN relaxed. They are from PBE0 with 1/ε∞ of exact exchange, in one snapshot of PET-MAD's zero-point and 300 K vibrations. The channel's edges are HSE06's at r²SCAN's lattice, with the valence edge raised as spin–orbit coupling raises r²SCAN's. The code is our DFT code, but for the channel's lattice and spin–orbit shift and the glass's ε∞, which are VASP's.", "check_against_measurements": {"summary": "This method failed its check, against internal photoemission from one group on 12 channels and photoemission from seven groups on silicon. Between channels, a change in the insulator's conduction edge over the channel's valence edge was 0.68 eV off (root mean square), where 0.5 was allowed and predicting no change gives 0.70. A change of insulator was 0.69 eV off for electrons, against 0.64, and 0.87 for holes, against 0.92. Without silica, both were about twice as far off as predicting no change. Against internal photoemission, the conduction edges of insulators other than silica lay 0.5 eV too low on silicon, on average, and 0.5 eV too high on germanium. Barriers for holes were 0.7 eV too high on average, and Al₂O₃'s and HfO₂'s on silicon 0.9 to 2.3 eV too high. Nine of the alloy channels weren't compared, SiGe among them. The channel's gap, which the barrier for electrons subtracts, is unchecked, as are the density, the permittivity and the bonds.", "properties": {}}, "caveats": ["The potential feels no long-range field, and it sets where the ions near the interface end up, and so the interface's dipole. Melting eight pairs again in r²SCAN moved their mean barriers by up to 0.7 eV, and the standard errors leave that out.", "A stack has a gap if r²SCAN gives it over 0.3 eV at its one k-point. The others are averaged in, and the mean is unsound if they are the majority.", "By our own rule, a cell is partly crystallised if its cations' strongest Bragg peak is over half a perfect crystal's. Glassy ones have 0.15 to 0.4 of it, and some lie between.", "The hybrid's gaps of these glasses can miss those of real films by about 2 eV either way. Silica's is 9.9 eV against a measured 8.9 (Afanas'ev and Stesmans, 2000)."], "against_photoemission": "This very pair wasn't compared. In the check's Sc₂O₃ on Si, the insulator's conduction edge over the channel's valence edge is 0.33 eV below one group's measured value, and the barrier for holes is 0.51 eV above what follows from that group's gap of the insulator. Nitrogen moves the valence edge, and this design may miss by another amount.", "this_stack": {"electron_barrier_ev": 0.891, "hole_barrier_ev": 2.249, "r2scan_gap_at_one_k_point_ev": 0.794}, "mean_of_all_stacks": {"electron_barrier_ev": 1.102, "hole_barrier_ev": 2.039, "percent_with_a_gap": 90.0}, "partly_crystallised": false, "strongest_bragg_peak_of_the_cations": 0.293, "mean_atom_of_the_channel_faces": {"bonds_to_insulator_anions": 1.938, "bonds_to_insulator_cations": 0.062, "bonds_along_the_face": 0.0, "share_with_under_four_bonds": 0.062}, "largest_force_left_ev_angstrom": 0.146, "quench_ps": 13.8, "structure_from_learned_potential": {"lattice_angstrom": [[10.88, 0.0, 0.0], [0.0, 10.88, 0.0], [0.0, 0.0, 30.618]], "sites_fractional": [["Si", 0.9894, 0.0017, 0.4397], ["Si", 0.2184, 0.1972, 0.4398], ["Si", 0.9789, 0.4743, 0.452], ["Si", 0.2755, 0.7841, 0.45], ["Si", 0.5011, 0.9682, 0.4575], ["Si", 0.7801, 0.2895, 0.4334], ["Si", 0.5148, 0.5314, 0.4467], ["Si", 0.7456, 0.7133, 0.4451], ["Si", 0.1267, 0.3726, 0.4048], ["Si", 0.386, 0.1051, 0.4042], ["Si", 0.1235, 0.8695, 0.4], ["Si", 0.3719, 0.6346, 0.4022], ["Si", 0.6117, 0.381, 0.4007], ["Si", 0.8638, 0.1229, 0.3962], ["Si", 0.6298, 0.8678, 0.4048], ["Si", 0.8846, 0.6114, 0.3998], ["Si", 0.0013, 0.2521, 0.3562], ["Si", 0.2508, 0.9976, 0.3562], ["Si", 0.0002, 0.7453, 0.3555], ["Si", 0.2496, 0.5006, 0.3583], ["Si", 0.4953, 0.2443, 0.3574], ["Si", 0.741, 0.9936, 0.3555], ["Si", 0.5016, 0.7518, 0.3568], ["Si", 0.7489, 0.4972, 0.3554], ["Si", 0.125, 0.125, 0.3109], ["Si", 0.375, 0.375, 0.3109], ["Si", 0.125, 0.625, 0.3109], ["Si", 0.375, 0.875, 0.3109], ["Si", 0.625, 0.125, 0.3109], ["Si", 0.875, 0.375, 0.3109], ["Si", 0.625, 0.625, 0.3109], ["Si", 0.875, 0.875, 0.3109], ["Si", 0.0, 0.0, 0.2665], ["Si", 0.25, 0.25, 0.2665], ["Si", 0.0, 0.5, 0.2665], ["Si", 0.25, 0.75, 0.2665], ["Si", 0.5, 0.0, 0.2665], ["Si", 0.75, 0.25, 0.2665], ["Si", 0.5, 0.5, 0.2665], ["Si", 0.75, 0.75, 0.2665], ["Si", 0.125, 0.375, 0.2221], ["Si", 0.375, 0.125, 0.2221], ["Si", 0.125, 0.875, 0.2221], ["Si", 0.375, 0.625, 0.2221], ["Si", 0.625, 0.375, 0.2221], ["Si", 0.875, 0.125, 0.2221], ["Si", 0.625, 0.875, 0.2221], ["Si", 0.875, 0.625, 0.2221], ["Si", 0.0, 0.25, 0.1777], ["Si", 0.25, 0.0, 0.1777], ["Si", 0.0, 0.75, 0.1777], ["Si", 0.25, 0.5, 0.1777], ["Si", 0.5, 0.25, 0.1777], ["Si", 0.75, 0.0, 0.1777], ["Si", 0.5, 0.75, 0.1777], ["Si", 0.75, 0.5, 0.1777], ["Si", 0.125, 0.125, 0.1332], ["Si", 0.375, 0.375, 0.1332], ["Si", 0.125, 0.625, 0.1332], ["Si", 0.375, 0.875, 0.1332], ["Si", 0.625, 0.125, 0.1332], ["Si", 0.875, 0.375, 0.1332], ["Si", 0.625, 0.625, 0.1332], ["Si", 0.875, 0.875, 0.1332], ["Si", 0.9978, 0.0028, 0.088], ["Si", 0.2476, 0.2555, 0.0873], ["Si", 0.9986, 0.5063, 0.0882], ["Si", 0.2515, 0.7486, 0.0894], ["Si", 0.5056, 0.9964, 0.089], ["Si", 0.7408, 0.2586, 0.0869], ["Si", 0.4981, 0.5032, 0.0848], ["Si", 0.7503, 0.7526, 0.0847], ["Si", 0.1257, 0.3909, 0.0423], ["Si", 0.3812, 0.1256, 0.048], ["Si", 0.131, 0.8771, 0.0466], ["Si", 0.3709, 0.6321, 0.0403], ["Si", 0.619, 0.3823, 0.0351], ["Si", 0.8697, 0.1334, 0.0451], ["Si", 0.6236, 0.8779, 0.0382], ["Si", 0.8912, 0.6391, 0.0397], ["Si", 0.976, 0.2805, 0.0029], ["Si", 0.2676, 0.9926, 0.004], ["Si", 0.0482, 0.7455, 0.993], ["Si", 0.2313, 0.5293, 0.9913], ["Si", 0.5068, 0.2142, 0.9936], ["Si", 0.736, 0.0288, 0.9964], ["Si", 0.4628, 0.7848, 0.9936], ["Si", 0.7831, 0.5003, 0.9957], ["N", 0.3635, 0.8949, 0.9738], ["N", 0.0258, 0.2208, 0.9554], ["O", 0.2025, 0.1874, 0.63], ["N", 0.594, 0.5946, 0.8749], ["O", 0.238, 0.4244, 0.5597], ["O", 0.4579, 0.4766, 0.6093], ["O", 0.2326, 0.3538, 0.7637], ["Sc", 0.0046, 0.77, 0.4952], ["Sc", 0.9721, 0.0266, 0.7331], ["N", 0.4393, 0.3806, 0.8374], ["Sc", 0.7736, 0.6582, 0.8796], ["O", 0.7545, 0.0126, 0.8223], ["Sc", 0.6746, 0.5879, 0.6769], ["O", 0.7061, 0.8326, 0.8787], ["N", 0.867, 0.2435, 0.634], ["N", 0.8712, 0.3693, 0.4647], ["Sc", 0.2106, 0.252, 0.6936], ["O", 0.0329, 0.5504, 0.4944], ["O", 0.8043, 0.9965, 0.9503], ["Sc", 0.7396, 0.0908, 0.6418], ["Sc", 0.5186, 0.7955, 0.8854], ["Sc", 0.0099, 0.5249, 0.6653], ["Sc", 0.3312, 0.3625, 0.5092], ["Sc", 0.3489, 0.7989, 0.7918], ["O", 0.2087, 0.8946, 0.6567], ["Sc", 0.12, 0.565, 0.5558], ["O", 0.6384, 0.927, 0.6571], ["Sc", 0.109, 0.8226, 0.6048], ["N", 0.3852, 0.8721, 0.4756], ["O", 0.442, 0.2733, 0.5479], ["O", 0.6971, 0.0937, 0.5767], ["O", 0.4259, 0.9393, 0.5848], ["O", 0.7109, 0.7253, 0.7234], ["O", 0.2423, 0.2073, 0.4928], ["Sc", 0.0315, 0.5158, 0.8504], ["Sc", 0.5478, 0.5201, 0.5535], ["Sc", 0.2073, 0.5423, 0.7641], ["Sc", 0.2146, 0.2685, 0.9389], ["Sc", 0.0036, 0.7913, 0.7989], ["O", 0.2314, 0.7062, 0.581], ["O", 0.5205, 0.0059, 0.8929], ["O", 0.757, 0.6983, 0.631], ["Sc", 0.8369, 0.3072, 0.6947], ["Sc", 0.8116, 0.6729, 0.565], ["N", 0.8701, 0.1915, 0.7583], ["Sc", 0.022, 0.1358, 0.6144], ["Sc", 0.0396, 0.2976, 0.7624], ["O", 0.5994, 0.3587, 0.9122], ["Sc", 0.5903, 0.8119, 0.6071], ["N", 0.017, 0.9734, 0.8031], ["N", 0.1454, 0.6435, 0.9669], ["O", 0.819, 0.7291, 0.492], ["O", 0.9992, 0.4926, 0.7836], ["Sc", 0.1596, 0.7597, 0.906], ["Sc", 0.7122, 0.0213, 0.8888], ["Sc", 0.4991, 0.2533, 0.6847], ["O", 0.2138, 0.5969, 0.697], ["O", 0.3201, 0.9832, 0.8038], ["O", 0.6487, 0.2183, 0.8419], ["O", 0.7336, 0.5021, 0.5628], ["Sc", 0.0222, 0.0311, 0.9372], ["N", 0.5967, 0.9775, 0.7546], ["O", 0.6764, 0.2031, 0.6911], ["O", 0.8971, 0.9896, 0.6651], ["Sc", 0.6642, 0.4091, 0.8511], ["O", 0.896, 0.1347, 0.8876], ["Sc", 0.673, 0.1446, 0.7728], ["O", 0.4635, 0.1732, 0.6236], ["O", 0.9917, 0.7299, 0.5584], ["O", 0.6752, 0.4556, 0.785], ["Sc", 0.4009, 0.5676, 0.8436], ["O", 0.9954, 0.493, 0.6], ["Sc", 0.7559, 0.9833, 0.5255], ["O", 0.7413, 0.5715, 0.9504], ["O", 0.4232, 0.2098, 0.9483], ["Sc", 0.8585, 0.8068, 0.677], ["Sc", 0.3197, 0.0359, 0.6351], ["Sc", 0.1607, 0.7774, 0.7043], ["O", 0.1723, 0.7329, 0.7738], ["O", 0.6325, 0.6217, 0.4569], ["O", 0.0211, 0.8399, 0.9513], ["O", 0.3315, 0.7363, 0.8717], ["O", 0.538, 0.4611, 0.7019], ["O", 0.8478, 0.4699, 0.8689], ["Sc", 0.3971, 0.5461, 0.6665], ["Sc", 0.0849, 0.0952, 0.5216], ["O", 0.1985, 0.7399, 0.4944], ["Sc", 0.8776, 0.3487, 0.578], ["O", 0.5093, 0.7007, 0.5601], ["O", 0.1099, 0.1346, 0.7287], ["O", 0.2904, 0.1841, 0.878], ["O", 0.7286, 0.8413, 0.5642], ["Sc", 0.8176, 0.5593, 0.7641], ["O", 0.6274, 0.1281, 0.982], ["N", 0.8378, 0.5049, 0.6983], ["O", 0.9767, 0.8301, 0.7308], ["O", 0.8238, 0.7083, 0.8087], ["O", 0.0913, 0.3725, 0.8889], ["O", 0.3574, 0.1167, 0.6957], ["O", 0.5127, 0.7127, 0.9495], ["O", 0.0979, 0.1071, 0.4484], ["O", 0.1163, 0.991, 0.577], ["Sc", 0.9274, 0.3106, 0.9104], ["O", 0.8748, 0.3848, 0.9787], ["O", 0.2151, 0.5145, 0.8333], ["O", 0.503, 0.2302, 0.7543], ["N", 0.4568, 0.4887, 0.4943], ["O", 0.2968, 0.4372, 0.9557], ["O", 0.0314, 0.6972, 0.8634], ["O", 0.3782, 0.855, 0.7305], ["O", 0.0489, 0.3609, 0.6971], ["Sc", 0.4917, 0.2322, 0.8814], ["Sc", 0.684, 0.8528, 0.8004], ["Sc", 0.5598, 0.8396, 0.7077], ["Sc", 0.3358, 0.0191, 0.9198], ["Sc", 0.417, 0.0435, 0.752], ["Sc", 0.3626, 0.7959, 0.5423], ["O", 0.0203, 0.7227, 0.6562], ["N", 0.9492, 0.9599, 0.4918], ["Sc", 0.911, 0.1161, 0.8222], ["Sc", 0.5652, 0.5279, 0.9361], ["O", 0.3395, 0.3647, 0.6703], ["Sc", 0.497, 0.416, 0.7686], ["Sc", 0.1719, 0.0461, 0.8325], ["O", 0.1665, 0.9501, 0.8898], ["O", 0.3911, 0.5846, 0.7775], ["N", 0.5869, 0.028, 0.4988], ["N", 0.9896, 0.2117, 0.5558], ["O", 0.0877, 0.2152, 0.8198], ["Sc", 0.5205, 0.1062, 0.5586], ["N", 0.2047, 0.0797, 0.9636], ["Sc", 0.2476, 0.3299, 0.8338], ["O", 0.5197, 0.788, 0.8178], ["O", 0.5148, 0.6976, 0.6618], ["Sc", 0.3471, 0.3229, 0.6035]]}, "structure_after_r2scan": {"lattice_angstrom": [[10.88, 0.0, 0.0], [0.0, 10.88, 0.0], [0.0, 0.0, 30.618]], "sites_fractional": [["Si", 0.9885, 0.0009, 0.4393], ["Si", 0.2166, 0.1969, 0.44], ["Si", 0.9808, 0.4716, 0.4519], ["Si", 0.2724, 0.7817, 0.4504], ["Si", 0.4974, 0.9661, 0.4574], ["Si", 0.7789, 0.2876, 0.4327], ["Si", 0.5143, 0.5283, 0.4472], ["Si", 0.7426, 0.7113, 0.4448], ["Si", 0.1275, 0.3715, 0.4048], ["Si", 0.3845, 0.1047, 0.4052], ["Si", 0.122, 0.8676, 0.4003], ["Si", 0.3706, 0.6333, 0.4034], ["Si", 0.6099, 0.3804, 0.4007], ["Si", 0.8636, 0.1207, 0.3957], ["Si", 0.6284, 0.8669, 0.4055], ["Si", 0.8835, 0.6101, 0.4003], ["Si", 0.0011, 0.2517, 0.356], ["Si", 0.2504, 0.9971, 0.3564], ["Si", 0.9985, 0.744, 0.3555], ["Si", 0.25, 0.5003, 0.3581], ["Si", 0.4939, 0.2433, 0.3573], ["Si", 0.7397, 0.9918, 0.3552], ["Si", 0.5004, 0.7504, 0.357], ["Si", 0.7484, 0.4961, 0.3554], ["Si", 0.125, 0.125, 0.3109], ["Si", 0.375, 0.375, 0.3109], ["Si", 0.125, 0.625, 0.3109], ["Si", 0.375, 0.875, 0.3109], ["Si", 0.625, 0.125, 0.3109], ["Si", 0.875, 0.375, 0.3109], ["Si", 0.625, 0.625, 0.3109], ["Si", 0.875, 0.875, 0.3109], ["Si", 0.0, 0.0, 0.2665], ["Si", 0.25, 0.25, 0.2665], ["Si", 0.0, 0.5, 0.2665], ["Si", 0.25, 0.75, 0.2665], ["Si", 0.5, 0.0, 0.2665], ["Si", 0.75, 0.25, 0.2665], ["Si", 0.5, 0.5, 0.2665], ["Si", 0.75, 0.75, 0.2665], ["Si", 0.125, 0.375, 0.2221], ["Si", 0.375, 0.125, 0.2221], ["Si", 0.125, 0.875, 0.2221], ["Si", 0.375, 0.625, 0.2221], ["Si", 0.625, 0.375, 0.2221], ["Si", 0.875, 0.125, 0.2221], ["Si", 0.625, 0.875, 0.2221], ["Si", 0.875, 0.625, 0.2221], ["Si", 0.0, 0.25, 0.1777], ["Si", 0.25, 0.0, 0.1777], ["Si", 0.0, 0.75, 0.1777], ["Si", 0.25, 0.5, 0.1777], ["Si", 0.5, 0.25, 0.1777], ["Si", 0.75, 0.0, 0.1777], ["Si", 0.5, 0.75, 0.1777], ["Si", 0.75, 0.5, 0.1777], ["Si", 0.125, 0.125, 0.1332], ["Si", 0.375, 0.375, 0.1332], ["Si", 0.125, 0.625, 0.1332], ["Si", 0.375, 0.875, 0.1332], ["Si", 0.625, 0.125, 0.1332], ["Si", 0.875, 0.375, 0.1332], ["Si", 0.625, 0.625, 0.1332], ["Si", 0.875, 0.875, 0.1332], ["Si", 0.998, 0.0021, 0.0886], ["Si", 0.2483, 0.2552, 0.0875], ["Si", 0.0008, 0.506, 0.0876], ["Si", 0.2497, 0.75, 0.09], ["Si", 0.506, 0.9961, 0.0896], ["Si", 0.7419, 0.2566, 0.0876], ["Si", 0.4975, 0.5032, 0.0856], ["Si", 0.7511, 0.7512, 0.085], ["Si", 0.1311, 0.3914, 0.0413], ["Si", 0.3803, 0.1236, 0.0486], ["Si", 0.1288, 0.8767, 0.0465], ["Si", 0.3718, 0.6344, 0.0419], ["Si", 0.6166, 0.3776, 0.0367], ["Si", 0.8718, 0.1326, 0.0457], ["Si", 0.6234, 0.8769, 0.0391], ["Si", 0.8892, 0.6361, 0.039], ["Si", 0.978, 0.2809, 0.0041], ["Si", 0.268, 0.9913, 0.0046], ["Si", 0.0491, 0.7429, 0.9933], ["Si", 0.2418, 0.5334, 0.9907], ["Si", 0.5077, 0.2107, 0.9948], ["Si", 0.736, 0.028, 0.9988], ["Si", 0.4624, 0.785, 0.995], ["Si", 0.7757, 0.4919, 0.9984], ["N", 0.3639, 0.894, 0.9742], ["N", 0.0326, 0.2243, 0.9567], ["O", 0.205, 0.1799, 0.6325], ["N", 0.5824, 0.589, 0.8795], ["O", 0.2412, 0.4244, 0.5621], ["O", 0.4627, 0.4684, 0.6112], ["O", 0.2286, 0.3502, 0.7651], ["Sc", 0.0031, 0.7707, 0.4946], ["Sc", 0.9722, 0.0241, 0.7344], ["N", 0.4377, 0.3805, 0.838], ["Sc", 0.7573, 0.6445, 0.8929], ["O", 0.7523, 0.0111, 0.828], ["Sc", 0.678, 0.5773, 0.6748], ["O", 0.7021, 0.8232, 0.8824], ["N", 0.867, 0.2408, 0.6337], ["N", 0.8702, 0.3686, 0.4635], ["Sc", 0.2108, 0.2473, 0.6965], ["O", 0.0326, 0.5449, 0.4954], ["O", 0.8057, 0.991, 0.9533], ["Sc", 0.7418, 0.0873, 0.6419], ["Sc", 0.5116, 0.7889, 0.8883], ["Sc", 0.0131, 0.52, 0.666], ["Sc", 0.3295, 0.3581, 0.511], ["Sc", 0.3495, 0.7951, 0.7912], ["O", 0.2062, 0.891, 0.6578], ["Sc", 0.121, 0.5643, 0.5557], ["O", 0.6548, 0.914, 0.6596], ["Sc", 0.1062, 0.8207, 0.6046], ["N", 0.3821, 0.8696, 0.476], ["O", 0.4349, 0.2617, 0.5498], ["O", 0.6972, 0.0832, 0.5772], ["O", 0.4279, 0.9333, 0.5871], ["O", 0.7165, 0.711, 0.7215], ["O", 0.2384, 0.2066, 0.4932], ["Sc", 0.0295, 0.5187, 0.8513], ["Sc", 0.5479, 0.5157, 0.5541], ["Sc", 0.2047, 0.5396, 0.7646], ["Sc", 0.2208, 0.2709, 0.941], ["Sc", 0.0023, 0.7879, 0.7995], ["O", 0.2314, 0.7066, 0.5813], ["O", 0.5212, 0.0033, 0.8942], ["O", 0.7572, 0.6908, 0.63], ["Sc", 0.841, 0.3022, 0.695], ["Sc", 0.8117, 0.6694, 0.5645], ["N", 0.8709, 0.1858, 0.76], ["Sc", 0.0232, 0.1308, 0.6152], ["Sc", 0.0366, 0.2956, 0.7644], ["O", 0.5954, 0.3548, 0.9129], ["Sc", 0.5918, 0.8047, 0.6085], ["N", 0.0158, 0.9706, 0.804], ["N", 0.1489, 0.6432, 0.9671], ["O", 0.8164, 0.7332, 0.4915], ["O", 0.9976, 0.4924, 0.7846], ["Sc", 0.1613, 0.7617, 0.9067], ["Sc", 0.7116, 0.0099, 0.8939], ["Sc", 0.5021, 0.2493, 0.6865], ["O", 0.2012, 0.5886, 0.6966], ["O", 0.3203, 0.9788, 0.8041], ["O", 0.6478, 0.2238, 0.8405], ["O", 0.7338, 0.4988, 0.5634], ["Sc", 0.0271, 0.0316, 0.9384], ["N", 0.6068, 0.9707, 0.7573], ["O", 0.6793, 0.1981, 0.6919], ["O", 0.9025, 0.9898, 0.6637], ["Sc", 0.6624, 0.4105, 0.8532], ["O", 0.9007, 0.1327, 0.8904], ["Sc", 0.6752, 0.1423, 0.775], ["O", 0.4677, 0.1667, 0.6261], ["O", 0.9912, 0.7278, 0.5581], ["O", 0.6726, 0.4627, 0.7872], ["Sc", 0.3988, 0.5673, 0.8439], ["O", 0.9987, 0.49, 0.6007], ["Sc", 0.7541, 0.9744, 0.5247], ["O", 0.7233, 0.5617, 0.9542], ["O", 0.4233, 0.2099, 0.9496], ["Sc", 0.8529, 0.8078, 0.6757], ["Sc", 0.323, 0.0307, 0.6387], ["Sc", 0.1478, 0.7715, 0.7034], ["O", 0.1728, 0.7313, 0.7723], ["O", 0.6295, 0.6214, 0.4587], ["O", 0.023, 0.8395, 0.9518], ["O", 0.329, 0.7332, 0.8738], ["O", 0.54, 0.4535, 0.7024], ["O", 0.8445, 0.4738, 0.8733], ["Sc", 0.3998, 0.5393, 0.6674], ["Sc", 0.0831, 0.0947, 0.5214], ["O", 0.1955, 0.7372, 0.4948], ["Sc", 0.8806, 0.3488, 0.5787], ["O", 0.5087, 0.6951, 0.5618], ["O", 0.1114, 0.1302, 0.7318], ["O", 0.2919, 0.1847, 0.879], ["O", 0.7275, 0.8354, 0.5651], ["Sc", 0.8124, 0.5656, 0.7631], ["O", 0.628, 0.1256, 0.9818], ["N", 0.8398, 0.4973, 0.698], ["O", 0.9734, 0.8284, 0.7303], ["O", 0.8256, 0.7162, 0.8046], ["O", 0.0954, 0.375, 0.8901], ["O", 0.3606, 0.1117, 0.6982], ["O", 0.5103, 0.7082, 0.9518], ["O", 0.0968, 0.106, 0.4482], ["O", 0.1108, 0.9888, 0.5768], ["Sc", 0.9318, 0.3097, 0.9118], ["O", 0.8722, 0.3811, 0.98], ["O", 0.2136, 0.5144, 0.8334], ["O", 0.5064, 0.2256, 0.7558], ["N", 0.4588, 0.4811, 0.4952], ["O", 0.3206, 0.4498, 0.9546], ["O", 0.0393, 0.699, 0.8623], ["O", 0.3913, 0.8537, 0.7319], ["O", 0.0465, 0.3509, 0.6978], ["Sc", 0.4923, 0.2306, 0.8808], ["Sc", 0.6853, 0.8488, 0.8069], ["Sc", 0.5704, 0.8305, 0.7103], ["Sc", 0.3368, 0.0205, 0.9206], ["Sc", 0.4242, 0.0365, 0.7537], ["Sc", 0.3642, 0.7932, 0.543], ["O", 0.0153, 0.7203, 0.6556], ["N", 0.948, 0.9603, 0.4916], ["Sc", 0.9095, 0.1112, 0.8251], ["Sc", 0.5388, 0.5141, 0.9402], ["O", 0.3394, 0.3604, 0.6721], ["Sc", 0.4992, 0.4135, 0.77], ["Sc", 0.1719, 0.0444, 0.8327], ["O", 0.1675, 0.9527, 0.8905], ["O", 0.3889, 0.5804, 0.7769], ["N", 0.5835, 0.0209, 0.4999], ["N", 0.9922, 0.2114, 0.5573], ["O", 0.0849, 0.2137, 0.822], ["Sc", 0.5201, 0.0975, 0.56], ["N", 0.2068, 0.0815, 0.9641], ["Sc", 0.2433, 0.3298, 0.8355], ["O", 0.5171, 0.7798, 0.8201], ["O", 0.5172, 0.6913, 0.6631], ["Sc", 0.3469, 0.316, 0.6053]]}, "definitions": "The barrier for holes is the channel's valence edge less the insulator's, and that for electrons is the insulator's conduction edge less the channel's. By our own rule, the glass's valence edge passes over one filled level for every 20 anions, which in oxides usually puts it 0.2 to 0.7 eV under the highest, and with nitrogen can put it further. Its conduction edge passes over up to as many empty levels that are spread over fewer than ten atoms.", "run_times": ["r²SCAN and HSE06 on the channel's crystal in our DFT code (8 atoms): 26 s on 16 vCPUs (Intel Xeon).", "melt, quench and vibrations of the glass with PET-MAD, 6 runs (111 atoms): 2,150 to 3,052 s each on 4 vCPUs (AMD EPYC).", "r²SCAN relaxation of the glass in our DFT code, 6 runs (111 atoms): 110 to 564 s each on 16 vCPUs (AMD EPYC).", "levels of the glass in our DFT code, once with HSE06 and twice with dielectric-dependent PBE0, 6 runs (111 atoms): 247 to 531 s each on 16 vCPUs (AMD EPYC).", "melt and quench of the insulator on the channel with PET-MAD, 10 runs (223 atoms): 860 to 1,431 s each on 16 vCPUs (AMD EPYC, Intel Xeon).", "r²SCAN relaxation of the stack in our DFT code, 10 runs (223 atoms): 132 to 344 s each on 16 vCPUs (Intel Xeon)."]}